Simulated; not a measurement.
{"formula": "HfS2", "space_group": "P6_3/mmc", "property": "point defect", "of": {"defect": "Ni on Hf's site"}, "method": {"name": "r²SCAN+rVV10 supercell at one k-point, searched from several starting structures in PBEsol, corrected for its size, and set against HSE06's band edges", "program": "VASP 6.6.1, with our DFT code for the band edges and the permittivity, and pydefect 0.10.1 for the correction", "known_error": "Twenty-nine levels of Ti to Cu, nearly all in tetrahedral semiconductors, were 0.2 eV from measured ones on average, but both in gaps of over 3.5 eV were 0.8 too high; formation energies were 0.5 eV off for Schottky and Frenkel pairs, nearly all in halides, and a like calculation of neutral oxygen vacancies was 0.8 eV off."}, "notes": ["Charges from +2 to −4 were calculated, in a supercell of 54 atoms whose images lie 10.9 Å apart. There, at one mean-value k-point, away from Γ, VASP relaxed 34 defect structures with PBEsol, and then, with r²SCAN+rVV10, the best at each charge that the defect held. A relaxation stops, often at its first step in the second functional, once it is predicted to gain under 4 meV more in the first or 8 meV in the second, and that gain is counted. One that runs out of steps may have up to 50 meV left. The size correction (after Kumagai and Oba) uses a static permittivity of 4 to 32 by axis.", "Only the nearest neighbours are listed, so longer bonds may be left out.", "The remaining notes are on the crystal's structure and ground state.", "The gap in r²SCAN+rVV10 is typically 20 to 30% too narrow, by our tests."], "caution": "Some of these results are doubtful; see the notes after them.", "structure": {"cell": {"a": 3.63, "c": 12.9}, "sites": [["Hf", "2a", 0, 0, 0], ["S", "4f", "1/3", "2/3", 0.1114]], "relaxed_in": "r²SCAN+rVV10", "starting_structure": "a calculated one from the Alexandria database"}, "values": {"stable_charges": null, "transition_levels": null, "formation_energy_with_fermi_level_at_valence_band_top_eV": null, "formation_energy_with_fermi_level_in_mid_gap_eV": null}, "ground_state": {"method": "r²SCAN+rVV10", "program": "our DFT code", "energy_above_hull_meV_per_atom": 26, "magnetic_order": "none"}, "notes_on_the_results": {"notes": ["The band edges are HSE06's, by our DFT code, 1.9 eV apart. Aligned by the mean electrostatic potential, HSE06's valence-band top lies 0.31 eV below r²SCAN+rVV10's, and its conduction-band bottom 0.19 eV above r²SCAN+rVV10's, whose gap is 1.37 eV with the supercell's settings. These values leave out spin–orbit coupling, which narrows the ground state's gap by 0.03 eV. Unless it is said below, a deep level stays put while those edges move, so its depth changes by that edge's shift.", "The defect's levels aren't settled, since at a charge of −2 a run didn't finish or didn't settle.", "The study goes on without counting those runs of the defect, so none of the numbers below is settled. That leaves no calculated state at a charge of −2, though one there may be stable. It may lie far lower, so any formation energy below may be far too high, and any charge beyond those that were calculated is a guess. As the Fermi level rises through the gap, the defect's charge goes from 0 to −1. (0/−1) lies 0.99 eV above the valence-band top and 0.89 eV below the conduction-band bottom.", "At a charge of −1, with one unpaired electron and 76% of the atoms' spin on one Ni, it has 6 S at 2.32 to 2.59 Å, where Hf had 6 S at 2.54 Å. At a charge of 0, it has 6 S at 2.34 Å, where Hf had 6 S at 2.54 Å.", "Formation energy, not settled: 1.79 eV with the Fermi level in mid-gap (1.79 eV at the valence-band top and 0.91 eV at the conduction-band bottom), under the conditions of growth that favour the defect most, with chemical potentials, counted from the elements at 0 K, of −0.78 eV for Ni and −4.74 eV for Hf, in equilibrium with solid NiS₂ from the Materials Project.", "At a charge of −1 the defect can capture a hole from the valence-band top, which frees 0.99 eV. Its luminescence isn't settled, since its levels aren't, so these numbers are only for information. The atoms then move, by 3.7 amu^½ Å in mass-weighted distance, and give 0.60 eV to phonons, so the emission peaks at 0.39 eV. Of that relaxation, 0.25 eV is the correction for the cell's size, mostly for the ions' polarisation beyond it. The motion and its forces are only those within the cell. By the forces that set off that motion, the phonons' mean energy is 25 meV, and so the Huang–Rhys factor is 24. That makes the band 0.29 eV wide at half its height in the cold, and 0.43 eV at 300 K. The two states' parabolas cross 0.06 eV up, which is the classical barrier to capture without light. Any error in HSE06's gap passes into these energies.", "Where Ni has a partly filled d or f shell, its levels are less sure, since r²SCAN misplaces such a shell. At a charge of +2 a state with two unpaired electrons lay lowest in PBEsol, but had some of its charge in a band. So the one that was kept, with no unpaired electrons, may be an excited state, and that charge more stable than it seems.", "The remaining notes are on the crystal's structure and ground state.", "The crystal lies 26 meV per atom above another structure of this formula, in space group P-3m1."]}, "run_times": {"this_property": ["Our DFT code, r²SCAN single point, 2 runs (6 atoms): 3 s (98 k-points) and 3 s (300 k-points) on 4 vCPUs (AMD EPYC).", "Our DFT code, r²SCAN single point with band energies, 3 runs (6 atoms): from 4 s (98 k-points, bands at 35 k-points) to 8 s (192 k-points, bands at 4 k-points) on 4 vCPUs (AMD EPYC), summing to 17 s.", "Our DFT code, HSE06 single point with band energies (6 atoms, 192 k-points, bands at 1 k-point): 39 s on 16 vCPUs (AMD EPYC).", "Our DFT code, r²SCAN DFPT Γ-point phonons, permittivity and Born charges with their ground state (6 atoms, 192 k-points, 576-point k-mesh for the density and further k-points of its own for the field's response): 39 s on 16 vCPUs (AMD EPYC).", "pydefect, finite-size charge corrections, 37 runs: 2 to 4 s each on 4 vCPUs, summing to 87 s.", "Its runs, timed or not, include those on the perfect crystal, and any on an element, but not those behind its hull of competing phases."]}}